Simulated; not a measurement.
{"formula": "Ti4N3", "space_group": "R-3m", "property": "electron–phonon coupling and superconductivity", "method": {"name": "Harmonic phonons and their coupling to the electrons by linear response in r²SCAN, without spin–orbit coupling, and then the isotropic Eliashberg equations, with an assumed μ* of 0.13, the conventional value (arXiv:cond-mat/9604124), which we take at the phonons' root mean square energy", "program": "dft", "known_error": "In our tests on 39 superconductors it gave 0.3 to 5.5 times the measured transition temperature, and typically 1.3 times, on 20 its λ was typically 1.5 times the value inferred from experiment, and a few metals that hardly superconduct, or don't, got transitions of up to 12 K."}, "notes": ["The mesh of phonons stands for a supercell 12 Å wide. The electrons' smearing of 0.4 eV, with which the phonons were calculated, can hide a weak charge-density wave. For the sums over the Fermi surface, the phonons and their coupling were interpolated onto a much denser mesh.", "Our own script gets the gap at 0 K, which is Δ and not 2Δ, from the isotropic transition by Mitrović's fit, the coherence length from that gap, and the penetration depth from λ and the plasma energy, as means over directions for a crystal without defects."], "caution": "The crystal's structure or ground state is in some doubt; see the notes after the results.", "values": {"electron_phonon_coupling_lambda": 0.5, "lambda_by_the_element_that_moves": {"Ti": 0.37, "N": 0.13}, "three_lowest_branches_share_of_lambda_percent": 28, "most_strongly_coupled_share_of_the_zone_that_gives_half_of_lambda_percent": 42, "superconducting_temperature_K": 2.7, "superconducting_temperature_at_other_mu_star_K": {"0.10": 4.6, "0.16": 1.4}, "superconducting_temperature_anisotropic_K": 3.1, "superconducting_temperature_by_mcmillans_formula_K": 3.1, "superconducting_temperature_by_allen_and_dynes_formula_K": 3.2, "superconducting_gap_meV": 0.41, "gap_spread_percent": 52, "london_penetration_depth_nm": 67, "coherence_length_nm": 120, "sommerfeld_coefficient_with_phonon_enhancement_mJ_per_K2_per_mol_of_formula_units": 11, "states_of_both_spins_at_fermi_level_per_eV_per_atom": 0.45, "plasma_energy_eV": 3.6, "root_mean_square_fermi_speed_1e6_m_per_s": 0.34, "coupling_weighted_logarithmic_mean_phonon_energy_meV": 35, "coupling_weighted_root_mean_square_phonon_energy_meV": 43, "lambda_times_mean_square_phonon_energy_meV2": 950, "phonon_energy_below_which_half_of_lambda_lies_meV": 32, "highest_phonon_energy_meV": 76}, "structure": {"cell": {"a": 2.992, "c": 28.904}, "sites": [["Ti", "6c", 0, 0, 0.1251], ["Ti", "6c", 0, 0, 0.2903], ["N", "3a", 0, 0, 0], ["N", "6c", 0, 0, 0.4183]], "relaxed_in": "r²SCAN", "starting_structure": "a calculated one, made by putting other elements into a structure from the Materials Project or the Crystallography Open Database and relaxing it with the learned potential PET-OMat"}, "ground_state": {"method": "r²SCAN", "program": "dft", "energy_above_hull_meV_per_atom": 21, "magnetic_order": "none"}, "notes_on_the_results": {"notes": ["The anisotropic transition temperature is from equations that let the gap vary over the Fermi surface, and follow the density of states away from the Fermi level. At a quarter of that temperature, the middle 90% of the states at the Fermi level have gaps of 0.35 to 0.58 meV, a spread of 52% of their mean.", "With an eighth of the points on the mesh for the Fermi surface, λ comes out 3% higher, and the transition 0.3 K higher. The full mesh's density of states is within 3% of the converged one. The phonons' own mesh wasn't refined. At q = (0, 0, 1.5) and q = (0.5, 0, 0.5) in the reciprocal axes of the cell that is given, where a distortion would double the primitive cell, the phonons are merely interpolated, so an instability there could be missed.", "The remaining notes are on the crystal's structure and ground state.", "Another structure of this formula, one from Alexandria in space group Cmmm, lies 7 meV per atom below the crystal."]}, "run_times": {"this_property": ["r²SCAN single point, 2 runs (7 atoms): 5 s (128 k-points) and 13 s (1,352 k-points) on 4 vCPUs (Intel Xeon Platinum 8488C).", "r²SCAN relaxation (7 atoms, 675 k-points, 4 steps): 10 s on 4 vCPUs (Intel Xeon 6975P-C).", "r²SCAN DFPT electron–phonon coupling with its ground state, Boltzmann resistivity and Eliashberg equations (7 atoms, 432 k-points, 16-point q-mesh, 8,192-point fine k- and q-mesh): 16 min on 60 vCPUs (AMD EPYC).", "Together these used 16 vCPU-hours."]}}